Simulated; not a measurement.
{"material": "amorphous SiO₂/largely crystalline HfO₂ with an oxide layer of 75% Ti and 25% Y", "family": "dipole layers between amorphous silica and largely crystalline hafnia", "design": {"dopant": "Ti", "codopant": "Y", "share": 25}, "added_cations_1e14_per_cm2": {"Ti": 5.44, "Y": 1.81}, "method": "Learned potentials made this structure. NEP89 quenched the two films, and PET-MAD relaxed them, and then, with every mass set to 25 u, melted the middle of the stack at 5000 K, held it at 3200 K for 4.5 ps, cooled it to 1400 K in 9 ps and then to 100 K, and relaxed it. r²SCAN at 500 eV (PAW, Γ point, dipole correction) then relaxed it for up to 12 steps, towards 0.12 eV/Å. Atoms tagged 0 stayed where the potentials put them, and those tagged 2 moved as one body. The undoped stacks' and crystalline oxides' values were calculated beforehand in the DFT code, with the same PAW files. A threshold shift is the vacuum step of a blank, which is the same stack with a layer of HfO₂, less this stack's.", "check_against_measurements": "This method missed its check: for six elements, differences between mean shifts were 0.32 V off, where 0.25 was allowed and predicting no change gives 0.44. That supports a large change's direction, and not its size. The other quantities are unchecked. Measured with Ti alone, in other stacks: about +0.25 V for 1 nm of its oxide (Maeng et al., Applied Physics Letters 96, 082905, 2010). Measured with Y alone, in other stacks: −0.14 V for 0.1 nm of its oxide, and −0.22 V for 0.7 nm (Zheng et al., IEEE Transactions on Electron Devices, 2022).", "limits": "There is no silicon channel, gate metal or fixed charge, and the layer was put at the interface by hand. The potentials have no explicit long-range electrostatics. PET-MAD's energies favour large dipoles more than r²SCAN's do, so it probably exaggerates differences between layers. The slab's free faces can set its gap. The melt's height is fixed by an assumed volume for each oxide, which the added thickness mostly repeats.", "note": "This is one small glass. Its step scatters from glass to glass by 0.6 to 1.2 V, depending on the layer, so only the mean of many is a prediction. A state's shares are as the DFT code divides it among the atoms, and another division would give other shares.", "zero_of_the_shifts": "The blank only adds HfO₂ to HfO₂, which should shift nothing, yet its vacuum step lies 0.26 ± 0.05 V from that of the stack with no layer, for an unknown cause. So the zero of these shifts is unsure by about that much, and those from the blank were mostly more negative than the measured ones. This layer's mean shift is negative from the blank and positive from the stack with no layer, so the calculation doesn't show which way it moves a threshold.", "threshold_shift_of_all_cells_V": {"mean": -0.105, "standard_error": 0.063, "cells": 127, "mean_from_the_stack_with_no_layer": 0.158}, "r2SCAN": {"vacuum_step_hafnia_less_silica_eV": -0.298, "slab_gap_eV": 2.832, "highest_filled_state_shares": {"O": 0.95, "Si": 0.0, "Hf": 0.05, "Ti": 0.0, "Y": 0.0}, "lowest_empty_state_shares": {"O": 0.2, "Si": 0.01, "Hf": 0.02, "Ti": 0.76, "Y": 0.01}, "threshold_shift_V": -0.978, "largest_force_left_eV_per_angstrom": 0.118, "dopants": {"Ti": {"effective_coordination_number": 4.35, "oxygen_bond_angstrom": 1.874, "share_of_its_oxygens_on_Si": 0.3, "share_of_its_oxygens_on_Hf": 0.52}, "Y": {"effective_coordination_number": 5.58, "oxygen_bond_angstrom": 2.279, "share_of_its_oxygens_on_Si": 0.36, "share_of_its_oxygens_on_Hf": 0.55}}, "Si_O_Si_bridges": 41, "oxygens_on_one_Si": 13, "O_O_bonds": 0}, "structure_from_the_learned_potentials": {"cell_angstrom": [10.5, 10.5, 29.0], "elements": "O O O O O O Si O Si Si Si O O O O O Si Si Si O O O O O O Si Si Si O O O Si O O O O Si O O O O Si O O O O Si Si O O Si Si O O Si O O O O O Si Si Si Si O O O Si O O O Si O O Hf O O Hf Hf Hf O O O Hf O O O O Hf O O O Hf O O Hf O O O O Hf O Hf O O Hf O O O O O O Hf Hf Hf O Hf Hf O O O Hf Hf O Hf O O O Hf O Hf O O O O O O O O Hf Hf O O Hf O O Ti O O O Ti Y O O Ti O Ti Ti O O O O O Ti Y O O", "tags": "01000110010010111010110110011101111010000110111101110000110000011010101022221112112112212212212122211122122221112211111112221112121121212122221111111111111111111111111", "positions_angstrom": [[2.609, 7.785, 8.359], [7.494, 4.653, 11.501], [5.663, 5.964, 8.576], [4.306, 8.141, 6.411], [8.296, 1.01, 6.248], [5.573, 8.225, 11.74], [8.4, 1.166, 11.798], [8.242, 5.737, 7.571], [5.286, 4.387, 8.51], [1.682, 4.22, 13.486], [10.488, 8.053, 6.525], [6.395, 3.799, 7.5], [5.8, 2.648, 12.327], [2.153, 3.563, 5.791], [5.54, 3.693, 9.946], [1.096, 9.808, 9.671], [2.083, 5.94, 10.962], [8.825, 5.439, 6.085], [1.264, 8.233, 9.192], [3.838, 4.085, 7.848], [5.075, 0.789, 10.55], [3.664, 6.33, 10.936], [0.274, 1.742, 6.081], [7.706, 2.186, 10.725], [7.188, 7.656, 19.857], [6.728, 1.001, 6.578], [0.624, 3.317, 6.325], [5.429, 1.045, 12.12], [7.902, 6.642, 9.86], [9.506, 0.339, 10.956], [6.477, 1.127, 8.206], [5.894, 0.088, 9.328], [1.625, 5.615, 12.535], [7.013, 9.586, 10.024], [6.806, 9.946, 15.572], [6.797, 8.0, 7.595], [0.517, 3.716, 9.497], [1.538, 8.068, 6.007], [9.853, 0.628, 8.275], [2.889, 5.972, 6.336], [6.051, 10.086, 6.154], [4.507, 7.032, 12.171], [0.626, 2.134, 9.967], [4.785, 4.361, 5.431], [6.951, 0.189, 12.228], [1.747, 4.605, 10.108], [5.577, 10.481, 16.489], [0.062, 0.602, 9.723], [9.567, 6.902, 5.787], [9.659, 4.488, 10.001], [6.962, 9.035, 11.572], [8.699, 5.545, 10.819], [9.976, 4.324, 5.755], [4.895, 9.647, 8.475], [7.15, 6.618, 8.388], [6.222, 2.207, 5.594], [4.476, 0.629, 13.28], [1.242, 7.249, 10.482], [7.487, 4.775, 5.322], [0.604, 3.731, 7.879], [3.409, 4.463, 6.314], [5.507, 8.925, 7.157], [6.265, 3.812, 5.88], [6.626, 3.369, 11.091], [5.33, 5.833, 12.869], [0.049, 7.833, 8.177], [8.841, 1.749, 13.189], [2.859, 7.511, 6.775], [9.509, 6.263, 12.006], [9.984, 9.557, 6.176], [8.2, 8.49, 12.392], [9.77, 0.587, 6.668], [8.843, 3.64, 21.664], [1.85, 8.892, 21.671], [7.093, 10.305, 22.15], [3.593, 1.246, 23.678], [0.094, 4.852, 19.959], [5.569, 9.044, 19.573], [1.986, 2.158, 17.676], [5.345, 2.392, 23.252], [2.633, 3.111, 12.917], [5.344, 6.75, 15.771], [3.598, 8.937, 23.629], [7.93, 0.976, 18.697], [5.293, 7.537, 18.249], [1.846, 6.17, 21.861], [7.096, 6.496, 23.674], [0.414, 7.48, 19.665], [7.095, 5.055, 22.148], [1.846, 3.642, 21.667], [5.283, 3.919, 15.317], [5.348, 3.638, 21.665], [3.594, 10.304, 22.153], [8.084, 4.531, 17.726], [8.845, 8.889, 21.668], [6.231, 5.464, 14.537], [0.096, 6.496, 23.676], [5.344, 0.918, 21.864], [7.095, 1.247, 23.674], [6.627, 2.495, 18.863], [9.388, 2.505, 15.005], [0.238, 3.74, 14.072], [8.844, 2.393, 23.249], [3.596, 3.687, 23.623], [2.466, 1.602, 15.872], [1.847, 7.641, 23.254], [1.845, 0.919, 21.863], [0.094, 1.247, 23.676], [3.597, 6.494, 23.674], [7.113, 4.937, 20.059], [2.721, 7.508, 18.392], [0.398, 5.921, 17.445], [0.095, 10.306, 22.152], [3.595, 5.055, 22.148], [9.119, 8.463, 19.569], [0.118, 6.341, 14.981], [4.9, 3.603, 19.497], [1.738, 5.83, 19.09], [3.514, 5.048, 19.99], [8.706, 9.762, 17.865], [5.329, 1.549, 16.196], [5.346, 7.642, 23.25], [1.845, 2.392, 23.252], [0.094, 8.938, 23.627], [6.893, 6.162, 18.454], [3.658, 9.744, 19.969], [9.465, 2.107, 19.16], [8.845, 0.916, 21.861], [1.757, 9.141, 19.359], [5.343, 8.89, 21.665], [6.628, 3.193, 16.74], [7.249, 10.197, 20.115], [5.346, 6.167, 21.859], [3.602, 2.342, 18.812], [7.093, 8.938, 23.624], [2.181, 4.338, 17.599], [7.095, 3.689, 23.626], [1.729, 0.202, 18.003], [0.092, 3.689, 23.623], [0.095, 5.057, 22.149], [8.846, 7.642, 23.253], [8.846, 6.168, 21.862], [10.478, 9.975, 20.033], [8.909, 3.927, 19.489], [7.797, 3.766, 15.137], [9.041, 8.458, 15.256], [0.962, 4.715, 16.169], [2.354, 4.909, 14.847], [0.467, 8.637, 17.166], [0.201, 3.089, 16.599], [4.113, 7.674, 16.745], [3.97, 2.39, 14.488], [2.548, 7.646, 15.752], [5.995, 10.358, 18.052], [9.211, 7.327, 13.525], [8.066, 1.596, 16.652], [9.965, 7.33, 16.576], [1.875, 7.15, 14.123], [10.081, 0.53, 15.4], [0.885, 8.556, 13.871], [3.402, 7.634, 13.156], [8.6, 7.16, 17.849], [4.24, 9.511, 16.349], [8.601, 10.058, 16.035], [1.606, 9.928, 15.793], [5.499, 4.65, 17.896], [7.965, 6.368, 14.225]]}, "structure_after_r2SCAN": {"cell_angstrom": [10.5, 10.5, 29.0], "elements": "O O O O O O Si O Si Si Si O O O O O Si Si Si O O O O O O Si Si Si O O O Si O O O O Si O O O O Si O O O O Si Si O O Si Si O O Si O O O O O Si Si Si Si O O O Si O O O Si O O Hf O O Hf Hf Hf O O O Hf O O O O Hf O O O Hf O O Hf O O O O Hf O Hf O O Hf O O O O O O Hf Hf Hf O Hf Hf O O O Hf Hf O Hf O O O Hf O Hf O O O O O O O O Hf Hf O O Hf O O Ti O O O Ti Y O O Ti O Ti Ti O O O O O Ti Y O O", "tags": "01000110010010111010110110011101111010000110111101110000110000011010101022221112112112212212212122211122122221112211111112221112121121212122221111111111111111111111111", "positions_angstrom": [[2.609, 7.785, 8.359], [7.493, 4.628, 11.495], [5.663, 5.964, 8.576], [4.306, 8.141, 6.411], [8.296, 1.01, 6.248], [5.605, 8.261, 11.617], [8.39, 1.194, 11.742], [8.242, 5.737, 7.571], [5.286, 4.387, 8.51], [1.651, 4.304, 13.379], [10.488, 8.053, 6.525], [6.395, 3.799, 7.5], [5.791, 2.629, 12.298], [2.153, 3.563, 5.791], [5.518, 3.692, 9.941], [1.122, 9.841, 9.636], [2.089, 5.984, 10.868], [8.825, 5.439, 6.085], [1.264, 8.264, 9.176], [3.838, 4.085, 7.848], [5.076, 0.777, 10.524], [3.662, 6.386, 10.786], [0.274, 1.742, 6.081], [7.678, 2.181, 10.655], [7.152, 7.786, 19.632], [6.728, 1.001, 6.578], [0.624, 3.317, 6.325], [5.425, 1.022, 12.091], [7.893, 6.625, 9.855], [9.52, 0.369, 10.937], [6.477, 1.127, 8.206], [5.9, 0.09, 9.311], [1.623, 5.681, 12.426], [7.062, 9.628, 9.957], [6.781, 10.052, 15.344], [6.797, 8.0, 7.595], [0.517, 3.723, 9.488], [1.538, 8.068, 6.007], [9.853, 0.628, 8.275], [2.889, 5.972, 6.336], [6.051, 10.086, 6.154], [4.508, 7.088, 12.017], [0.647, 2.149, 9.956], [4.785, 4.361, 5.431], [6.959, 0.2, 12.186], [1.744, 4.646, 10.034], [5.537, 10.586, 16.246], [0.079, 0.623, 9.712], [9.567, 6.902, 5.787], [9.644, 4.463, 9.984], [7.001, 9.061, 11.49], [8.692, 5.523, 10.805], [9.976, 4.324, 5.755], [4.895, 9.647, 8.475], [7.15, 6.618, 8.388], [6.222, 2.207, 5.594], [4.423, 0.633, 13.213], [1.22, 7.292, 10.46], [7.487, 4.775, 5.322], [0.604, 3.731, 7.879], [3.409, 4.463, 6.314], [5.507, 8.925, 7.157], [6.265, 3.812, 5.88], [6.615, 3.358, 11.068], [5.326, 5.867, 12.674], [0.049, 7.833, 8.177], [8.806, 1.85, 13.102], [2.859, 7.511, 6.775], [9.51, 6.24, 11.97], [9.984, 9.557, 6.176], [8.277, 8.54, 12.241], [9.77, 0.587, 6.668], [8.809, 3.761, 21.441], [1.816, 9.012, 21.448], [7.06, 10.425, 21.927], [3.56, 1.366, 23.456], [0.059, 4.956, 19.73], [5.528, 9.169, 19.345], [1.989, 2.278, 17.484], [5.311, 2.513, 23.029], [2.536, 3.159, 12.781], [5.25, 6.866, 15.52], [3.565, 9.057, 23.407], [7.857, 1.097, 18.478], [5.284, 7.682, 17.987], [1.813, 6.29, 21.639], [7.062, 6.616, 23.451], [0.392, 7.59, 19.47], [7.061, 5.175, 21.925], [1.812, 3.762, 21.444], [5.232, 4.059, 15.12], [5.314, 3.759, 21.442], [3.561, 10.425, 21.93], [8.057, 4.665, 17.512], [8.811, 9.01, 21.445], [6.227, 5.581, 14.356], [0.063, 6.616, 23.453], [5.31, 1.038, 21.641], [7.062, 1.367, 23.451], [6.573, 2.623, 18.626], [9.342, 2.629, 14.915], [0.212, 3.872, 14.002], [8.81, 2.513, 23.026], [3.563, 3.808, 23.401], [2.437, 1.727, 15.668], [1.814, 7.761, 23.031], [1.812, 1.04, 21.64], [0.061, 1.368, 23.454], [3.563, 6.614, 23.452], [7.059, 5.06, 19.832], [2.704, 7.604, 18.166], [0.396, 6.051, 17.253], [0.062, 10.426, 21.929], [3.562, 5.175, 21.925], [9.1, 8.588, 19.371], [0.108, 6.471, 14.802], [4.89, 3.764, 19.288], [1.712, 5.947, 18.914], [3.491, 5.182, 19.776], [8.645, 9.883, 17.641], [5.319, 1.663, 15.96], [5.312, 7.762, 23.027], [1.812, 2.512, 23.029], [0.061, 9.058, 23.404], [6.87, 6.304, 18.24], [3.622, 9.847, 19.733], [9.38, 2.214, 18.974], [8.811, 1.037, 21.639], [1.724, 9.252, 19.126], [5.31, 9.01, 21.442], [6.562, 3.328, 16.535], [7.204, 10.321, 19.887], [5.312, 6.287, 21.636], [3.624, 2.492, 18.565], [7.059, 9.058, 23.401], [2.152, 4.452, 17.421], [7.062, 3.809, 23.403], [1.738, 0.33, 17.789], [0.059, 3.809, 23.4], [0.061, 5.177, 21.926], [8.812, 7.762, 23.03], [8.812, 6.289, 21.639], [10.445, 10.095, 19.791], [8.867, 4.041, 19.278], [7.756, 3.919, 14.958], [9.09, 8.603, 15.092], [0.939, 4.815, 16.013], [2.346, 5.006, 14.712], [0.461, 8.783, 17.048], [0.16, 3.194, 16.492], [4.056, 7.789, 16.529], [3.96, 2.498, 14.304], [2.46, 7.844, 15.534], [5.941, 10.474, 17.813], [9.258, 7.401, 13.426], [8.029, 1.733, 16.44], [9.979, 7.47, 16.415], [1.84, 7.276, 13.921], [10.071, 0.658, 15.239], [0.792, 8.615, 13.574], [3.4, 7.716, 12.981], [8.604, 7.277, 17.655], [4.2, 9.623, 16.102], [8.567, 10.184, 15.833], [1.57, 10.086, 15.604], [5.466, 4.807, 17.67], [7.947, 6.546, 14.168]]}, "run_times": ["melt and quench of 2 cells with the learned potential PET-MAD, 64 runs (167 atoms): 3,027 to 7,310 s each on 4 vCPUs (AMD EPYC, Intel Xeon).", "r²SCAN relaxation, 128 runs (167 atoms): 113 to 884 s each on 16 vCPUs (AMD EPYC, Intel Xeon).", "HSE06 single point, 4 runs (167 atoms): 478 to 940 s each on 16 vCPUs (AMD EPYC, Intel Xeon)."]}